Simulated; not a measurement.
{"formula": "Na2NiO2", "space_group": "Cmc2_1", "property": "band gap", "method": {"name": "HSE06, without phonons or spin–orbit coupling, but for the values that name the coupling", "program": "dft", "known_error": "In our tests on eight compounds of Cr, Fe, Co or Ni without moments, HSE06's gap was always wider than the measured one, by 0.5 to 2.3 eV, about as much as it lay above plain r²SCAN's."}, "notes": ["If this gap lies between the filled and the empty d levels of Ni, HSE06 may overstate it, since in pyrite it sets such levels over 1 eV farther apart than GW does (Zhang and Jiang, 2021, Front. Chem. 9, 747972).", "Coordinates of k are in the reciprocal axes of the conventional cell."], "structure": {"cell": {"a": 2.811, "b": 10.034, "c": 8.233}, "sites": [["Na", "4a", 0, 0.1041, 0], ["Na", "4a", 0, 0.3501, 0.1781], ["Ni", "4a", 0, 0.3785, 0.8459], ["O", "4a", 0, 0.0199, 0.2578], ["O", "4a", 0, 0.2212, 0.4406]], "relaxed_in": "r²SCAN+U (U = 2.4 eV on Ni)", "starting_structure": "a measured one from the Crystallography Open Database"}, "values": {"band_gap_eV": 3.84, "gap_type": "indirect", "valence_top_at": "zone-boundary point k = (0.5, 0.5, 0)", "conduction_bottom_at": "Γ", "least_direct_gap_eV": 4.02, "least_direct_gap_at": "Γ", "band_gap_with_spin_orbit_eV": 3.84}, "ground_state": {"method": "r²SCAN+U", "program": "dft", "energy_above_hull_meV_per_atom": 0, "band_gap_eV": 2.32, "magnetic_order": "none"}, "notes_on_the_results": {"notes": ["Spin–orbit coupling doesn't change the gap in r²SCAN on this structure, and so is taken not to change HSE06's."]}, "run_times": {"this_property": ["HSE06 single point with band energies (10 atoms, 96 k-points, bands at 3 k-points): 27 s on 16 vCPUs (AMD EPYC).", "r²SCAN single point, 2 runs (10 atoms): 10 s (96 k-points) and 24 s (432 k-points) on 4 vCPUs (AMD EPYC).", "r²SCAN single point with band energies, 3 runs (10 atoms, 96 k-points): from 10 s (bands at 18 k-points) to 23 s (bands at 119 k-points) on 4 vCPUs (AMD EPYC), summing to 45 s.", "r²SCAN+SOC single point with band energies (10 atoms, 96 k-points, with a search for the band edges over many further k-points): 25 s on 16 vCPUs (AMD EPYC).", "Together these used 19 vCPU-minutes.", "Of these, the runs added for a hybrid functional (methods run: HSE06) used 7.2 vCPU-minutes.", "Of these, the runs added for a study of the band edges with spin–orbit coupling (methods run: r²SCAN, r²SCAN+SOC) used 12 vCPU-minutes.", "A calculation may also rest on runs that weren't added for it."]}}